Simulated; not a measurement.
{"formula": "CaTiO3", "space_group": "Pm-3m", "property": "relaxed structure and ground state", "method": {"name": "LAK", "program": "VASP 6.6.1", "in_general": "The crystal is relaxed with density functional theory in VASP, a plane-wave PAW code, using LAK, a meta-GGA functional, with spin. DFT starts from a learned potential's guess (PET-MAD or PET-OMat) where that lies near the starting structure, and from the starting structure too where the guess goes far. A few collinear magnetic orders are tried wherever a moment survives, and the relaxation keeps the starting symmetry unless such an order lowers it. All this is at 0 K, for perfectly ordered crystals, without zero-point energy, spin–orbit coupling, a Hubbard U or long-range dispersion forces. VASP gives the energies, forces and stresses, and our own optimiser moves the atoms and the cell, with the stress corrected for the finite cutoff."}, "values": {"volume_Å3_per_atom": 11.62, "density_g_per_cm3": 3.88, "formation_energy_eV_per_atom": -3.384, "band_gap_eV": 2.45, "least_direct_gap_eV": 2.96, "magnetic_order": "none"}, "structure": {"cell": {"a": 3.874}, "sites": [["Ca", "1a", 0, 0, 0], ["Ti", "1b", 0.5, 0.5, 0.5], ["O", "3c", 0, 0.5, 0.5]], "relaxed_in": "LAK", "starting_structure": "a calculated one from the Materials Project", "before_relaxation": {"space_group": "Pm-3m", "cell": {"a": 3.889}, "sites": [["Ca", "1a", 0, 0, 0], ["Ti", "1b", 0.5, 0.5, 0.5], ["O", "3c", 0, 0.5, 0.5]]}}, "notes_on_the_results": {"notes": ["Relaxed CaTiO₃: space group Pm-3m, 5 atoms in the primitive cell, 11.62 Å³ per atom, 3.88 g/cm³", "Neighbours: Ca has 12 O at 2.74 Å [CaO₁₂ cuboctahedron]. Ti has 6 O at 1.94 Å [TiO₆ octahedron]. O has 2 Ti at 1.94 Å (180° apart) and 4 Ca at 2.74 Å. The shortest Ca–Ti distance is 3.35 Å, Ca–Ca 3.87 Å and Ti–Ti 3.87 Å.", "Formation energy: −3.384 eV per atom, from fcc Ca (space group Fm-3m), ω-Ti (space group P6/mmm, ferrimagnetic in LAK, unlike the real metal; LAK puts this form 16 meV per atom lower than hcp Ti) and O₂ molecules.", "Magnetism: no moments survive from a start with parallel spins.", "Band gap (LAK): 2.45 eV, indirect, from R to Γ. The least direct gap is 2.96 eV, at Γ."], "on_the_method": {"caveats": ["At room temperature the crystal is orthorhombic, so a measurement may be of that form and not of this one."]}}, "run_times": {"this_calculation": ["VASP, LAK single point, 2 runs (5 atoms): 48 s (500 k-points) and 53 s (5×5×5 k-mesh, spin-polarised, light settings) on 4 vCPUs (AMD EPYC).", "The learned potential PET-OMat, finite-difference Hessian to precondition DFT's relaxation (5 atoms): 8 s on 4 vCPUs (AMD EPYC).", "VASP, LAK relaxation (5 atoms, 5×5×5 k-mesh, 3 steps): 92 s on 4 vCPUs (AMD EPYC).", "VASP, LAK single point with band energies (5 atoms, 256 k-points, bands at 49 k-points): 1.8 min on 4 vCPUs (AMD EPYC).", "Together these used 20 vCPU-minutes."]}}